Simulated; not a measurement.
{"formula": "Hf4SnSiC2", "space_group": "P-6m2", "property": "optical response and colour of a metal", "method": {"name": "r²SCAN", "program": "dft", "known_error": "In our tests on 21 metals, its reflectance near 633 nm missed the measured one by 4 percentage points in the median, but by 19 to 28 in copper, TiN and AuAl₂, and in an earlier test by 38 in VN."}, "notes": ["The spectrum is that of independent particles, without local fields or spin–orbit coupling. The free electrons' damping isn't calculated, but taken as 0.1 eV. The transitions between bands are smeared by 0.1 eV, and their lifetimes, which would smooth peaks and dips, are left out.", "A reflectance is a flat surface's at normal incidence, and the colour is that of its mirror reflection in daylight. They and ε are means over polarisations. The film is free-standing and has that mean ε, and the sunlight is AM1.5G. The sphere is far smaller than the wavelength, and a value for a range is a mean over photon energy.", "The lowest plasmon is taken as the first energy at which ε₁ rises through zero with an ε₂ under 2, or under 5 if that zero is sharp. The strongest peak of energy loss can lie far higher. Over 8 eV ε₁ often grazes zero, so the plasmon can be many eV wide, and another zero could have counted. Its energy hasn't been tested against measurement."], "structure": {"cell": {"a": 3.302, "c": 13.874}, "sites": [["Hf", "2g", 0, 0, 0.3526], ["Hf", "2h", "1/3", "2/3", 0.1726], ["Sn", "1a", 0, 0, 0], ["Si", "1d", "1/3", "2/3", 0.5], ["C", "2i", "2/3", "1/3", 0.2613]], "relaxed_in": "r²SCAN", "starting_structure": "a calculated one from the Open Quantum Materials Database"}, "values": {"unscreened_plasma_energy_of_free_electrons_eV": 4.33, "least_unscreened_plasma_energy_over_polarisations_eV": 2.54, "polarisation_of_plasmon_and_onset": "across c", "lowest_plasmon_eV": 19.2, "interband_onset_eV": null, "reflectance_percent": {"450 nm": 49, "550 nm": 47, "633 nm": 48, "650 nm": 49}, "permittivity_at_633_nm": {"ε1": 1.6, "ε2": 16}, "interband_ε2": {"0.5 eV": 63, "0.75 eV": 27, "1 eV": 20, "1.25 eV": 22, "1.5 eV": 21, "2 eV": 16, "3 eV": 14, "5 eV": 9.7}, "colour_CIELAB": {"L*": 74, "a*": 2, "b*": -1, "C*": 2}, "sunlight_absorbed_by_an_opaque_piece_percent": 45, "daylight_through_a_10_nm_film_percent": 28, "width_of_hyperbolic_range_eV": 0.0, "absorption_of_a_small_sphere_in_water_um2_per_um3": {"400 to 700 nm": 14, "700 to 1350 nm": 6.8}, "mean_interband_ε2_from_800_to_2500_nm": 26}, "ground_state": {"method": "r²SCAN", "program": "dft", "energy_above_hull_meV_per_atom": 87, "magnetic_order": "none"}, "notes_on_the_results": {"notes": ["The free electrons' plasma energy is 4.33 eV (5.0 across c and 2.5 along c). The plasmon is given for light polarised across c, where the crystal conducts best. That polarisation's ε₁ first rises through zero at 1.36 eV, but with an ε₂ of 25 that is too damped to count as a plasmon. The lowest zero that is sharp, or has little loss, is the plasmon at 19.20 eV.", "For light polarised across c, the ε₂ of the transitions between bands is already over 1 at 0.3 eV, the lowest energy that is looked at, so no onset is given. A clear window, in which it stays under 1 just above the plasmon, is looked for only where the plasmon lies under 5 eV.", "At 633 nm, by axis, ε is −1.1 + 20i across c and 7.2 + 9.6i along c. Depending on the polarisation, it reflects 55% across c and 35% along c, a contrast of 19 points by the unrounded values.", "The absorption of a small sphere of it in water has no strong, clear peak between 0.5 and 5 eV, but rises to 56 μm² per μm³ by 5 eV. The sphere's plasmon needs ε₁ near −3.5 and a small ε₂.", "From 3.50 eV to 5.46 eV, ε₁ is negative for one polarisation and positive for another, and that is the widest of several such stretches. But to count as hyperbolic it has to be larger in size than ε₂ in both, and no such range is 0.05 eV wide. Within that stretch it comes nearest at 4.80 eV, where ε is −2.2 + 9.6i across c and 2.8 + 12i along c."]}, "run_times": {"this_property": ["r²SCAN single point with independent-particle optics (8 atoms, 676 k-points, 127 bands, k·p interpolation between the k-points): 70 s on 4 vCPUs (AMD EPYC)."]}}